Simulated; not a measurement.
{"formula": "ThInH", "space_group": "Cmcm", "property": "plasma frequency and Fermi velocity", "method": {"name": "r²SCAN", "program": "The DFT code and BoltzTraP2 26.3.1", "known_error": "In our tests on 28 metals, its plasma frequencies missed the measured ones by 13% in the median and were mostly too high, most of all in the magnets Fe and FeSn, at 1.7 and 2.6 times the measured."}, "notes": ["BoltzTraP2 interpolated the bands from 763 irreducible k-points. The sums over the Fermi surface are at 300 K, without spin–orbit coupling. The plasma frequency is Drude's, unscreened. All electrons are taken to have one mean free path λ, which isn't calculated. Correlations that make electrons heavier are left out."], "values": {"plasma_frequency_eV": 2.74, "rms_fermi_velocity_1e5_m_per_s": 4.32, "resistivity_times_mean_free_path_1e-16_ohm_m2": 30.5, "lowest_plasma_frequency_eV": 2.31, "highest_plasma_frequency_eV": 3.31, "resistivity_times_mean_free_path_along_best_axis_1e-16_ohm_m2": 22.7, "resistivity_times_mean_free_path_along_worst_axis_1e-16_ohm_m2": 41.6}, "structure": {"cell": {"a": 4.372, "b": 12.276, "c": 4.455}, "sites": [["Th", "4c", 0, 0.1579, 0.25], ["In", "4c", 0, 0.431, 0.25], ["H", "4c", 0, 0.7466, 0.25]], "relaxed_in": "r²SCAN", "starting_structure": "a calculated one from the Alexandria database"}, "ground_state": {"method": "r²SCAN", "program": "dft", "energy_above_hull_meV_per_atom": 0, "magnetic_order": "none"}, "notes_on_the_results": {"notes": ["The plasma frequency is 3.31 eV along c, 2.49 along a and 2.31 along b, with a root mean square of 2.74. On their own k-mesh, these sums have 0.31 states per eV and atom at the Fermi level.", "The resistivity times λ is 22.7 × 10⁻¹⁶ Ω m² along c, 33.0 along a and 41.6 along b, with a harmonic mean of 30.5."]}, "run_times": {"this_property": ["r²SCAN single point with band energies (6 atoms, 420 k-points, bands at 122 k-points): 15 s on 4 vCPUs (Intel Xeon).", "r²SCAN single point with band energies, 4 runs (6 atoms, 420 k-points): from 7 s (bands at 763 k-points) to 14 s (bands at 320 k-points) on 16 vCPUs (Intel Xeon), summing to 39 s.", "BoltzTraP2, band interpolation and Boltzmann transport, 3 runs (6 atoms, 5 bands): from 5 s (122 irreducible k-points) to 6 s (763 irreducible k-points) on 4 vCPUs (AMD EPYC), summing to 16 s.", "Together these used 12 vCPU-minutes."]}}